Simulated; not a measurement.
{"formula": "RbEuGeS4", "space_group": "P2_1", "property": "plasma frequency and Fermi velocity", "method": {"name": "r²SCAN+rVV10", "program": "The DFT code and BoltzTraP2 26.3.1", "known_error": "In our tests on 28 metals, its plasma frequencies missed the measured ones by 13% in the median and were mostly too high, most of all in the magnets Fe and FeSn, at 1.7 and 2.6 times the measured."}, "notes": ["BoltzTraP2 interpolated the bands from 436 irreducible k-points. The sums over the Fermi surface are at 300 K, without spin–orbit coupling. The plasma frequency is Drude's, unscreened. All electrons are taken to have one mean free path λ, which isn't calculated. Correlations that make electrons heavier are left out.", "These are the figures of the magnetic order that is given, and can change much with that order.", "The remaining notes are on the crystal's structure and ground state.", "r²SCAN can make the volume of a compound of divalent Eu 5% too small. It also binds trivalent Eu too weakly, by about 0.6 eV for each Eu atom beyond its usual error, in our test against measurement."], "caution": "Some of these results are doubtful; see the notes after them.", "structure": {"cell": {"a": 6.6, "b": 6.714, "c": 8.886, "beta": 108.33}, "sites": [["Rb", "2a", 0.2349, 0, 0.4366], ["Eu", "2a", 0.2644, 0.0312, 0.9444], ["Ge", "2a", 0.2858, 0.4859, 0.1773], ["S", "2a", 0.0732, 0.4299, 0.9332], ["S", "2a", 0.0922, 0.4854, 0.3369], ["S", "2a", 0.4694, 0.748, 0.7797], ["S", "2a", 0.4821, 0.7583, 0.2024]], "relaxed_in": "r²SCAN+rVV10", "starting_structure": "a calculated one from the Materials Project"}, "values": {"plasma_frequency_eV": 0.52, "rms_fermi_velocity_1e5_m_per_s": 0.96, "resistivity_times_mean_free_path_1e-16_ohm_m2": 225, "lowest_plasma_frequency_eV": 0.19, "highest_plasma_frequency_eV": 0.83, "resistivity_times_mean_free_path_along_best_axis_1e-16_ohm_m2": 108, "resistivity_times_mean_free_path_along_worst_axis_1e-16_ohm_m2": 622, "spin_polarisation_of_current_percent": 99}, "ground_state": {"method": "r²SCAN+rVV10", "program": "dft", "energy_above_hull_meV_per_atom": 15, "magnetic_order": "ferromagnetic", "kind_of_order_is_decided_in_this_method": false}, "notes_on_the_results": {"notes": ["The plasma frequency is 0.83 eV along b, 0.28 at 4° from the normal to the bc plane and 0.19 at 4° from c, with a root mean square of 0.52.", "The resistivity times λ is 108 × 10⁻¹⁶ Ω m² along b, 398 at 4° from the normal to the bc plane and 622 at 4° from c, with a harmonic mean of 225.", "The mean plasma frequency is 0.52 eV for the majority spin and 0.04 eV for the minority spin, which add in squares. In these sums the two spins have 0.30 and 0.00 states per eV and atom. With one relaxation time, the current's spin polarisation is 99%, in favour of the majority spin.", "A plasma frequency under 0.2 eV may be mostly the k-mesh's noise.", "r²SCAN+rVV10 puts europium's filled 4f states too high, so the real crystal may be a semiconductor, with no Fermi surface.", "In this method it has few carriers, whose number rests on a slight overlap of the bands, so these figures are only rough.", "The remaining notes are on the crystal's structure and ground state.", "Its Eu has a moment of about 6 μB, which marks it as trivalent, or nearly so. The real trivalent ion has no moment in its ground state, since its orbital moment, which is left out here, cancels its spin. r²SCAN+rVV10 also puts its one empty majority-spin 4f level at or just above the Fermi level, which closes any real gap or makes it far too narrow.", "The magnetic order is undecided, since the lowest states are too close to rank with confidence.", "r²SCAN puts europium's filled 4f states too high, which often closes a gap, and then makes its magnetic order unreliable. In that functional the crystal's electrons nearly fill whole bands, so the real one may well be a semiconductor.", "r²SCAN+rVV10 can choose the wrong magnetic order in a metal."]}, "run_times": {"this_property": ["r²SCAN+rVV10 single point with band energies, 5 runs (14 atoms, 240 k-points, spin-polarised): from 28 s (bands at 63 k-points) to 3.3 min (bands at 320 k-points) on 16 vCPUs, summing to 11 min.", "BoltzTraP2, band interpolation and Boltzmann transport, 3 runs (14 atoms, 9 bands): from 2 s (63 irreducible k-points) to 3 s (436 irreducible k-points) on 4 vCPUs (AMD EPYC), summing to 8 s.", "Together these used 2.8 vCPU-hours."]}}